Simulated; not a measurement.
{"fragment": "Ir(CH3C(O)CHC(CH2)O)(CO)2", "formula": "IrC7H6O4", "face": "IrSi(011)", "about": "Part of a network of reactions for the thermal atomic layer deposition of IrSi on itself. The slab was cut from the crystal at rev-vdW-DF2's lattice (a = 5.556, b = 3.295, c = 6.265 Å), and is 7.4 Å thick, with its lowest 50% of atoms held and Si outermost. In rev-vdW-DF2 it had the lowest surface energy, by only 1 to 3%, of 38 endings of 9 low-index faces that aren't polar, each in its smallest cell, at chemical potentials midway between those of the film's equilibria with its two neighbouring solids. In rev-vdW-DF2's tests of this slab with Cl, CO and an adatom, a finer k-mesh than the energies' moved an energy of adsorption by up to 0.03 eV (1.6%), and more held layers by 0.07 eV (4.1%), where the percentages are of those energies' mean size.", "method": "Plane-wave PAW DFT. rev-vdW-DF2 made the structures and vibrations, from starts that learned potentials proposed, and r²SCAN+rVV10, optB88-vdW and RPBE are single points on those structures. optB88-vdW is close kin to rev-vdW-DF2, so their agreement shows little, and RPBE has no dispersion, so it binds large fragments too weakly. A star marks what is adsorbed. Each fragment is alone in its cell on a clean face, where a film that grows is crowded and rough. Energies are electronic, with no zero-point energy unless they say so. The slab is Ir48Si48, with its lowest 48 atoms held, in a cell of 1.57 nm² by 25 Å, with a dipole correction. Its k-mesh is 2×2 shifted for structures and 2×2 shifted for energies, which are extrapolated from a Gaussian smearing of 0.2 eV. Each energy had a search for lower electronic states. rev-vdW-DF2's also tested for a magnet, and the other methods have spin only where it found one. Free molecules and solids were relaxed in rev-vdW-DF2 too, in cells and meshes of their own, and each method has one cutoff for them and the slab. Atoms count as bonded within 1.22 times the sum of their covalent radii plus 0.1 Å, and hollows of different stacking aren't told apart. Wavenumbers are with the slab held still, so by the reduced mass the stretch of a bond to one of its atoms is too low, by up to about half where that atom is much the lighter.", "search": "The learned potential PET-MAD relaxed 112 starts, which were made by docking it at random sites. It then tried 96 changes to the lowest. Another learned potential relaxed 144 more starts. DFT relaxed 5 of the proposed structures.", "known_errors": ["Against 9 binding energies of H, O and small molecules on Ru, Rh and Ir, derived from measurements, the mean absolute error was 0.33 eV (29% of the mean size) in rev-vdW-DF2, 0.49 (43%) in r²SCAN+rVV10, 0.33 (29%) in optB88-vdW and 0.29 (25%) in RPBE. In rev-vdW-DF2, all of them were too strong. RPBE's error is mostly that of NH₃ and two alkanes, which it binds too weakly or not at all. In rev-vdW-DF2, 7 differences between them of over 0.2 eV (0.61 on average) were 25% off, and 100% had the right sign. So rev-vdW-DF2 missed our pass mark (0.2 eV and 25%, with differences under 50% off and 85% right in sign). Trends between faces are barely tested. No measured case had a halogen, a precursor or a large ligand, or was on Mo or a compound.", "In all 26 whole reactions that were checked against tabulated enthalpies (of metal halides, carbonyls and RuO₄), all four methods put the way from the gaseous precursor to the film too far uphill, by a mean 1.6 to 1.9 eV a molecule (47% to 57% of the mean size). Their spread doesn't show this error, and how it's shared among the steps is unknown.", "A random 75 early fragments were searched again, about three times as hard and from another seed. In rev-vdW-DF2 that found a state over 0.1 eV lower (3% of a mean formation energy) in 6 of them, by at most 0.8 eV. The larger ones among them had had about 50 to 65 starts on PET-MAD, where later ones have 112."], "first_starts_that_became_something_else_on_PET-MAD": {"Ir(CO)2* + CH3C(O)CHC(CH2)O*": 9, "Ir(CH3C(O)CHC(CH2)O)(CO)* + CO*": 4, "Ir(CH3C(O)CC(CH2)O)(CO)2* + H*": 1}, "formation_energy_eV": {"reaction": "Ir(solid) + 7 CH4(g) + 4 H2O(g) → Ir(CH3C(O)CHC(CH2)O)(CO)2* + 15 H2(g)", "rev-vdW-DF2": 7.05, "r²SCAN+rVV10": 7.69, "optB88-vdW": 6.72, "RPBE": 9.51, "range": "2.79 eV, 36% of their mean size (0.97 eV without RPBE)", "signs": "agree"}, "in_rev-vdW-DF2": {"bonded": "Ir to 2 Ir and 2 Si; C to 1 Ir; O to 1 Si (×2)", "bonds_to_the_slab_Å": {"Ir1–Si(s)": [2.26, 2.73], "Ir1–Ir(s)": [2.76, 2.82], "C2–Ir(s)": [2.23], "O6–Si(s)": [1.8], "O14–Si(s)": [1.74]}, "own_bonds_Å": {"C2–C5": 1.44, "C5–O6": 1.35, "C5–C7": 1.41, "C7–C9": 1.37, "C9–C10": 1.49, "C9–O14": 1.33, "Ir1–C15": 1.89, "C15–O16": 1.16, "Ir1–C17": 1.88, "C17–O18": 1.16}, "bader_charge_e": -1.61, "bader_charges_e": {"Ir1": -0.06, "C2": -0.1, "C5": 0.56, "O6": -1.28, "C7": -0.01, "C9": 0.63, "C10": 0.03, "O14": -1.34, "C15": 0.95, "O16": -1.1, "C17": 0.94, "O18": -1.11}, "work_function_eV": {"clean": 4.95, "with_it": 4.51}, "d_band_centre_of_the_bonded_atoms_when_clean_eV": -2.1, "largest_move_of_a_slab_atom_Å": 0.26, "poses_and_their_eV_above_it_on_the_structures_mesh": [["Ir to 2 Ir and 2 Si; C to 1 Ir; O to 1 Si (×2)", 0.0], ["Ir to 2 Ir and 2 Si; C to 1 Si; O to 1 Si; C to 1 Ir", 0.51], ["Ir to 1 Ir and 1 Si; O to 1 Si (×2)", 0.6], ["Ir to 3 Ir and 2 Si; C to 1 Si (×2); C to 1 Ir", 0.68], ["Ir to 2 Ir; C to 1 Si; C to 1 Ir (×2); O to 1 Si (×2); C to 1 Ir and 1 Si", 0.88]], "structure_Å": "Ir1 0.00 0.00 1.66; C2 -0.66 -3.76 1.64; H3 -0.61 -4.78 2.02; H4 0.31 -3.24 1.68; C5 -1.70 -2.97 2.24; O6 -1.77 -1.65 1.92; C7 -2.77 -3.41 3.05; H8 -3.25 -2.67 3.69; C9 -3.37 -4.63 2.86; C10 -4.54 -5.11 3.64; H11 -5.43 -5.15 2.98; H12 -4.76 -4.47 4.50; H13 -4.35 -6.14 3.98; O14 -3.02 -5.42 1.85; C15 -0.73 1.35 2.76; O16 -1.12 2.23 3.41; C17 1.43 -0.63 2.70; O18 2.36 -0.96 3.31; Ir(s) -1.31 0.68 -0.74; Ir(s) 0.68 -1.28 -0.69; Si(s) -1.69 -1.51 0.13; Si(s) 1.04 1.13 0.00; Ir(s) -0.98 -3.75 -0.57; Si(s) -2.96 -5.01 0.15"}, "notes_on_the_results": {"doubts": ["It is 0.51 eV higher in rev-vdW-DF2 in the lowest pose found with no bond past the usual limit."]}, "run_times": ["a search for a fragment's poses with the learned potential PET-MAD (114 atoms): 1,520 s on 16 vCPUs (Intel Xeon).", "relaxations with a learned potential, and not DFT (114 atoms): 23 s on one shared H100.", "rev-vdW-DF2 relaxation of a slab, 6 runs (96 to 114 atoms): 55 to 1,526 s each on 16 vCPUs (AMD EPYC, Intel Xeon).", "rev-vdW-DF2 single point on a slab, with a search for lower electronic states, 3 runs (96 to 114 atoms): 29 to 1,599 s each on 16 vCPUs (AMD EPYC, Intel Xeon).", "r²SCAN+rVV10 single point on a slab, with a search for lower electronic states, 2 runs (96 to 114 atoms): 116 to 189 s each on 16 vCPUs (AMD EPYC).", "optB88-vdW single point on a slab, with a search for lower electronic states, 2 runs (96 to 114 atoms): 31 to 45 s each on 16 vCPUs (AMD EPYC).", "RPBE single point on a slab, with a search for lower electronic states, 2 runs (96 to 114 atoms): 21 to 37 s each on 16 vCPUs (AMD EPYC).", "rev-vdW-DF2 force constants of an adsorbate by finite differences in the DFT code, 3 runs (114 atoms): 721 to 2,565 s each on 16 vCPUs (AMD EPYC, Intel Xeon)."]}